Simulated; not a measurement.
{"formula": "LaPrGeCl2", "space_group": "P3m1", "property": "refractive index and optical absorption", "method": {"name": "r²SCAN+rVV10 by independent particles, moved to HSE06's gap, without excitons, local fields, phonons or spin–orbit coupling", "program": "our DFT code", "known_error": "We have no test with 4f electrons held in the core, and in our tests on 54 other crystals with direct gaps over 1.2 eV, it missed the refractive index measured below the gap by 3% on average."}, "notes": ["The onsets share the error of HSE06's gap. In our tests on six semiconductors with 4f electrons in the core, HSE06's gap was narrower than the measured one, mostly an edge of absorption, by 0.35 eV on average and by up to 0.6.", "The remaining notes are on the crystal's structure and ground state.", "Pr is calculated as trivalent, with its 4f electrons held in the core, so their moment and levels are left out. Its PAW file is pslibrary's, regenerated with an added f projector that was set by agreement with VASP."], "caution": "The crystal's structure or ground state is in some doubt; see the notes after the results.", "values": {"refractive_index_at_long_wavelengths": 3.36, "electronic_permittivity": 11.3, "refractive_index_at_589_nm": 2.5, "refractive_index_at_589_nm_by_polarisation": {"across c": 2.06, "along c": 3.53}, "birefringence_at_long_wavelengths": 0.782, "birefringence_at_589_nm": 1.474, "abbe_number": null, "onset_of_direct_absorption_at_1_per_μm_eV": 0.87, "onset_above_band_gap_eV": 0.28, "onset_of_direct_absorption_at_10_per_μm_eV": 1.02, "direct_absorption_at_589_nm_per_μm": 32, "efficiency_of_an_ideal_solar_cell_0.5_μm_thick_by_direct_absorption_percent": 15.2}, "structure": {"cell": {"a": 4.373, "c": 8.744}, "sites": [["La", "1a", 0, 0, 0], ["Pr", "1b", "1/3", "2/3", 0.388], ["Ge", "1c", "2/3", "1/3", 0.1955], ["Cl", "1a", 0, 0, 0.5589], ["Cl", "1b", "1/3", "2/3", 0.8287]], "relaxed_in": "r²SCAN+rVV10", "starting_structure": "a calculated one from the Open Quantum Materials Database"}, "ground_state": {"method": "r²SCAN+rVV10", "program": "our DFT code", "energy_above_hull_meV_per_atom": 18, "magnetic_order_without_4f_moments": "none"}, "notes_on_the_results": {"notes": ["Every transition is moved up by 0.23 eV, which makes the least direct gap 0.87 eV, as in HSE06. The band gap in HSE06 is 0.59 eV, and without phonons nothing is absorbed between the two.", "The transition across r²SCAN+rVV10's least direct gap, at M, is allowed: its Kane energy 2|p|²/m is 1.20 eV, as a mean over polarisations (1.8 across c and 0.00 along c).", "Some polarisation reaches 1 per μm at 0.87 eV, and at 1.23 eV all of them do, a spread of 0.36 eV. By axis, it is first reached at 0.87 eV across c and 1.23 eV along c.", "Up to 8 eV, the mean ε₂, smoothed by 0.1 eV, has 5 peaks, of which the lowest in energy and the most prominent are 11 at 1.3 eV, 5.8 at 4.1 eV, 8.7 at 4.9 eV and 7.2 at 6.7 eV.", "Light of 589 nm lies above the direct gap, so the index there is the real part of a complex one, which we haven't tested and which can change fast with the wavelength. The mean index doesn't rise from 656 nm to 486, where it is 2.78 and 2.18, so it has no Abbe number.", "Sunlight (AM1.5G) offers 62.8 mA/cm² above the band gap of 0.59 eV, of which a film 500 nm thick on a mirror, with no reflection at its front, absorbs 52.1 by direct transitions. With only the radiative loss of a perfect absorber with that gap, a film's efficiency would be 15.2%.", "Local fields would lower the index and the absorption most for light polarised perpendicular to its layers. In our tests on four layered semiconductors, that index less the one within the layers was 0.2 to 0.6 too high, so a large birefringence may be half the real one, and a small one many times too small or of the wrong sign. The 4f electrons of Pr are held in the core, so every transition from or to them is missing, and the real crystal can absorb light below these onsets. r²SCAN+rVV10 misplaces the f levels of La, so the transitions from or to them are unreliable.", "The remaining notes are on the crystal's structure and ground state.", "The crystal's relaxation moved far from the starting structure.", "In r²SCAN+rVV10, a gap as narrow as this crystal's is often half the real one, or less."]}, "run_times": {"this_property": ["Our DFT code, HSE06 single point with band energies (5 atoms, 108 k-points, bands at 4 k-points): 63 s on 16 vCPUs (Intel Xeon).", "Our DFT code, r²SCAN+rVV10 single point with independent-particle optics (5 atoms, 243 k-points, 69 bands, k·p interpolation between the k-points): 30 s on 4 vCPUs (Intel Xeon).", "Our DFT code, r²SCAN+rVV10 single point with independent-particle optics (5 atoms, 243 k-points, 1 k-point for the optics, 26 empty bands): 21 s on 4 vCPUs (Intel Xeon).", "Together these used 20 vCPU-minutes."]}}